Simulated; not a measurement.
{"formula": "Ba3Ge2As4", "space_group": "C2/c", "property": "refractive index and optical absorption", "method": {"name": "r²SCAN+rVV10 by independent particles, moved to HSE06's gap, without excitons, local fields, phonons or spin–orbit coupling", "program": "dft"}, "notes": ["Coordinates of k are in the reciprocal axes of the conventional cell."], "caution": "Some of these results are doubtful; see the notes after them.", "values": {"refractive_index_at_589_nm": null, "onset_of_direct_absorption_at_1_per_μm_eV": null}, "structure": {"cell": {"a": 15.773, "b": 9.06, "c": 7.822, "beta": 88.31}, "sites": [["Ba", "4e", 0, 0.0172, 0.25], ["Ba", "8f", 0.1303, 0.3938, 0.8963], ["Ge", "8f", 0.1889, 0.1541, 0.5075], ["As", "8f", 0.0573, 0.2782, 0.5063], ["As", "8f", 0.2135, 0.0665, 0.8237]], "relaxed_in": "r²SCAN+rVV10", "starting_structure": "a calculated one from the Alexandria database"}, "ground_state": {"method": "r²SCAN+rVV10", "program": "dft", "energy_above_hull_meV_per_atom": 85, "magnetic_order": "none"}, "notes_on_the_results": {"notes": ["The unshifted direct gap is under 0.15 eV. The dipoles grow as one over that gap, and a shift doesn't shrink them, so the absorption near the edge can be far too high. So none of the figures in these notes is given as a value.", "Optical spectrum by independent particles, in the DFT code with r²SCAN+rVV10, without excitons, local fields, phonons or spin–orbit coupling. Every transition is moved up by 0.24 eV, which makes the least direct gap 0.35 eV, as in HSE06. That is also its band gap, to within 0.02 eV.", "The transition across r²SCAN+rVV10's least direct gap, at a point near k = (0.9, 0, −0.13), is weak: its Kane energy 2|p|²/m is 0.37 eV, as a mean over polarisations. The first one at that point whose mean Kane energy is 1 eV or more lies 1.98 eV higher.", "Averaged over polarisations, absorption reaches 1 per μm (10⁴ cm⁻¹) at 0.37 eV, which is 0.03 eV above the band gap of 0.34 eV, and 10 per μm at 0.91 eV. At 589 nm (2.10 eV) it is 26 per μm.", "Some polarisation reaches 1 per μm at 0.35 eV, and at 0.80 eV all of them do, a spread of 0.45 eV. The first polarisation lies along b and the last nearly perpendicular to the bc plane, 90° apart.", "Up to 7 eV, the mean ε₂, smoothed by 0.1 eV, has peaks of 13 at 1.1 eV and 10 at 3.7 eV.", "With the ions held, the mean permittivity is 17.77 in the static limit, for a long-wave index of 4.22 and a birefringence of 1.208. At 589 nm the mean refractive index is 3.20 (3.12 nearly perpendicular to the ab plane, 3.28 along b and 3.33 at 8° from a), with a birefringence of 0.204. That photon's energy lies above the direct gap, so the index there is the real part of a complex one, and can change fast with the wavelength. The mean index rises by 0.1285 from 656 to 486 nm, for an Abbe number of 17.0, which doesn't count, since the crystal absorbs at or near those wavelengths.", "Sunlight (AM1.5G) offers 68.2 mA/cm² above the band gap of 0.34 eV, of which a film 500 nm thick on a mirror, with no reflection at its front, absorbs 67.4. With only the radiative loss of a perfect absorber with that gap, the film's efficiency would be 6.6%.", "The shift exceeds the gap that it corrects, so the strength of the absorption near the edge is uncertain.", "The remaining notes are on the crystal's structure and ground state.", "The crystal lies 85 meV per atom above another structure of this formula, one built by analogy with a form of Ba₃Si₂As₄, in space group C2/c too but with its atoms arranged differently.", "In r²SCAN+rVV10, a gap as narrow as this crystal's is often half the real one, or less."], "on_the_method": {"known_error": "Our tests don't cover a spectrum that fails its checks."}}, "run_times": {"this_property": ["HSE06 single point with band energies, 3 runs (18 atoms, 30 k-points): from 69 s (bands at 7 k-points) to 72 s (bands at 10 k-points) on 32 vCPUs (Intel Xeon), summing to 3.5 min.", "r²SCAN+rVV10 single point with independent-particle optics (18 atoms, 72 k-points, 36-point k-mesh for the optics, 246 bands, k·p interpolation between the k-points): 57 s on 16 vCPUs (Intel Xeon).", "r²SCAN+rVV10 single point with independent-particle optics (18 atoms, 72 k-points, 1 k-point for the optics, 54 empty bands): 50 s on 16 vCPUs (Intel Xeon).", "Together these used 2.3 vCPU-hours."]}}